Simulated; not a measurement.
{"formula": "Na2AgCuF8", "space_group": "P-1", "property": "relaxed structure and formation energy", "method": {"name": "r²SCAN", "program": "dft", "known_error": "On oxides and halides in our tests, it missed measured formation enthalpies by 0.07 eV per atom and volumes by 1% on average. Its competing phases and elements may have used any of our builds. Put on one zero, their energies agreed within 0.13 meV per atom in nine of ten, but about one magnetic run in fifty ended in another state."}, "notes": ["DFT took every step of the relaxation. No distortion of lower symmetry was looked for, except any that an order of spins or orbitals brings, so the crystal may be unstable against one.", "The hull is built from a list of measured and predicted phases of these elements, in the same method. Most of those were relaxed by a learned potential and then loosely by DFT, which in a few left the potential's cell as it was.", "In our tests the cohesive energies of 22 transition metals missed by 0.4 eV per atom on average, and a compound carries its elements' errors in proportion.", "A label such as F1 counts that element's sites, in the structure's order.", "The formation energy is relative to bcc Na, fcc Ag, fcc Cu and F₂ molecules.", "Our list of phases has no other structure of this formula, so none was compared.", "In our tests on oxides and fluorides of Cu or Ag that is beyond divalent, the gap in r²SCAN was typically 45 to 65% narrower than HSE06's, which may itself be too wide."], "caution": "Some of these results are doubtful; see the notes after them.", "values": {"formation_energy_eV_per_atom": -1.985, "energy_above_hull_meV_per_atom": 37, "cohesive_energy_eV_per_atom": 3.31, "band_gap_eV": 1.52, "gap_is_direct": false, "least_direct_gap_eV": 1.6, "density_g_per_cm3": 3.73, "volume_Å3_per_atom": 13.72, "magnetic_order": "none", "dimensions_of_bonding": 3, "is_polar": false, "nearest_neighbours_Å": {"Cu–F": 1.76, "Ag–F": 1.92, "Na–F": 2.26}, "neighbours": {"Na": "6 F (1 at 2.26 and 5 at 2.28 Å) [NaF₆ octahedron, angles 71 to 104°]", "Ag": "6 F (2 at 1.92, 2 at 1.93 and 2 at 2.70 Å) [AgF₄ square]", "Cu": "6 F (4 at 1.76 and 2 at 2.50 Å) [CuF₄ square]", "F1": "1 Cu at 1.76 Å, 1 Na at 2.26 Å and 1 Ag at 2.70 Å", "F2": "1 Ag at 1.93 Å, 1 Na at 2.28 Å and 1 Cu at 2.50 Å", "F3": "1 Cu at 1.76 Å and 2 Na at 2.28 Å", "F4": "1 Ag at 1.92 Å and 2 Na at 2.28 Å"}, "shortest_distances_of_other_pairs_Å": {"Na–Na": 3.45, "Ag–Cu": 3.58, "Na–Cu": 3.66, "Na–Ag": 3.72}, "lowest_mixture_of_other_formulas": [{"formula": "NaAgF4", "space_group": "I4/mcm", "share_of_atoms": 0.5, "formation_energy_eV_per_atom": -1.89, "structure_is_from": "the Materials Project"}, {"formula": "NaCuF4", "space_group": "Cmc2_1", "share_of_atoms": 0.5, "formation_energy_eV_per_atom": -2.153, "structure_is_from": "our own calculations"}], "energy_above_that_mixture_meV_per_atom": 37}, "structure": {"cell": {"a": 4.802, "b": 4.868, "c": 7.153, "alpha": 83.43, "beta": 84.18, "gamma": 84.32}, "sites": [["Na", "2i", 0.4988, 0.4978, 0.259], ["Ag", "1a", 0, 0, 0], ["Cu", "1b", 0, 0, 0.5], ["F", "2i", 0.1658, 0.1939, 0.3052], ["F", "2i", 0.1685, 0.194, 0.7733], ["F", "2i", 0.2854, 0.7436, 0.4954], ["F", "2i", 0.3095, 0.7185, 0.9963]], "relaxed_in": "r²SCAN", "before_relaxation": {"source": "a calculated one from the Alexandria database", "space_group": "P-1", "cell": {"a": 4.866, "b": 5.001, "c": 7.35, "alpha": 82.88, "beta": 84, "gamma": 83.62}, "sites": [["Na", "2i", 0.4939, 0.4975, 0.2591], ["Ag", "1a", 0, 0, 0], ["Cu", "1b", 0, 0, 0.5], ["F", "2i", 0.1595, 0.192, 0.3035], ["F", "2i", 0.16, 0.2071, 0.7771], ["F", "2i", 0.2908, 0.746, 0.4949], ["F", "2i", 0.3216, 0.7269, 0.9926]]}}, "notes_on_the_results": {"notes": ["Through its 6 F, Na shares edges with 2 Na, and corners with 4 Ag and 4 Cu. Through its 6 F, Ag shares edges with 2 Cu, and corners with 8 Na. Through its 6 F, Cu shares edges with 2 Ag, and corners with 8 Na.", "Started from a learned potential's guess instead, DFT relaxes the crystal into another form, which isn't clearly lower.", "No moments survive from a start with parallel spins.", "The band gap is indirect, from the zone-boundary point k = (0, 0.5, 0) to a point near k = (0.33, 0.33, −0.39). The least direct gap lies at Γ. Here k is in the reciprocal axes of the conventional cell."]}, "run_times": {"relaxation_and_ground_state": ["The learned potential PET-MAD, first guess at the structure, which DFT may not use (12 atoms): 18 s on 4 vCPUs (AMD EPYC).", "r²SCAN single point, 2 runs (12 atoms, spin-polarised): 16 s (72 k-points) and 16 s (60 k-points) on 4 vCPUs (Intel Xeon).", "r²SCAN single point (12 atoms, 280 k-points): 9 s on 16 vCPUs (Intel Xeon).", "r²SCAN relaxation, 4 runs (12 atoms): from 7 s (72 k-points, 6 steps) to 11 s (64 k-points, 9 steps) on 16 vCPUs, summing to 32 s.", "r²SCAN single point with band energies, 2 runs (12 atoms, 64 k-points): 8 s (bands at 89 k-points) and 11 s (bands at 215 k-points) on 16 vCPUs (Intel Xeon).", "r²SCAN single point with band energies (12 atoms, 64 k-points, bands at 15 k-points): 8 s on 4 vCPUs (Intel Xeon).", "Together these used 20 vCPU-minutes."]}}